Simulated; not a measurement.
{"formula": "Sr4Fe3MoO12", "space_group": "P4/mmm", "property": "Bader charges", "method": {"name": "r²SCAN+U (U = 2.5 eV on Fe and 2.7 eV on Mo), with Bader's analysis of the density", "program": "our DFT code", "known_error": "In our tests on over 100 crystals, our DFT code's and VASP's mean charges of an element differed by 0.01 e in the median, and by about 0.3 e at most, in perchlorates, where our DFT code's match a calculation with all the electrons."}, "notes": ["Sites are numbered by element in the order of the structure's list, and are given only where an element's atoms differ by 0.05 e or more.", "A Bader charge is not an oxidation state: in a salt it's usually smaller, and in an alloy it also counts how the atoms share the space.", "Our own script averages the atoms' charges, and gives any maximum of the density on a bond between two like atoms of a non-metal or metalloid to those atoms.", "The remaining notes are on the crystal's structure and ground state.", "In our tests on oxides, the gap in r²SCAN with a U missed measured ones by 0.5 eV on average, and was about as often too wide as too narrow.", "r²SCAN+U can choose the wrong magnetic order, or give one to a crystal that really has none."], "values": {"mean_charges_e": {"Sr": 1.64, "Fe": 1.94, "Mo": 2.92, "O": -1.28}, "charges_of_unlike_sites_e": {"O1": -1.33, "O2": -1.26, "O3": -1.27, "O4": -1.26}, "mean_basin_volumes_Å3": {"Sr": 15.7, "Fe": 7.1, "Mo": 8.0, "O": 12.4}}, "structure": {"cell": {"a": 5.517, "c": 7.929}, "sites": [["Sr", "4i", 0, 0.5, 0.236], ["Fe", "1a", 0, 0, 0], ["Fe", "1b", 0, 0, 0.5], ["Fe", "1c", 0.5, 0.5, 0], ["Mo", "1d", 0.5, 0.5, 0.5], ["O", "2g", 0, 0, 0.2476], ["O", "2h", 0.5, 0.5, 0.2606], ["O", "4j", 0.2577, 0.2577, 0], ["O", "4k", 0.2565, 0.2565, 0.5]], "relaxed_in": "r²SCAN+U (U = 2.5 eV on Fe and 2.7 eV on Mo)", "starting_structure": "a calculated one from the Materials Project"}, "ground_state": {"method": "r²SCAN+U", "program": "our DFT code", "energy_above_hull_meV_per_atom": 8, "magnetic_order": "ferrimagnetic"}, "run_times": {"this_property": ["Our DFT code, r²SCAN+U single point with Bader charges (20 atoms, 192 k-points, spin-polarised): 22 s on 16 vCPUs (AMD EPYC)."]}}